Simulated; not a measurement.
{"formula": "Nb3Br8", "space_group": "R-3m", "property": "Bader charges", "method": {"name": "r²SCAN+rVV10, with Bader's analysis of the density", "program": "our DFT code", "known_error": "In our tests on over 100 crystals, our DFT code's and VASP's mean charges of an element differed by 0.01 e in the median, and by about 0.3 e at most, in perchlorates, where our DFT code's match a calculation with all the electrons."}, "notes": ["Sites are numbered by element in the order of the structure's list, and are given only where an element's atoms differ by 0.05 e or more.", "A Bader charge is not an oxidation state: in a salt it's usually smaller, and in an alloy it also counts how the atoms share the space.", "Our own script averages the atoms' charges, and gives any maximum of the density on a bond between two like atoms of a non-metal or metalloid to those atoms.", "The remaining notes are on the crystal's structure and ground state.", "r²SCAN+rVV10 can choose the wrong magnetic order, or give one to a crystal that really has none."], "caution": "The crystal's structure or ground state is in some doubt; see the notes after the results.", "structure": {"cell": {"a": 7.087, "c": 39.099}, "sites": [["Nb", "18h", 0.1343, 0.8657, 0.4154], ["Br", "6c", 0, 0, 0.2151], ["Br", "6c", 0, 0, 0.3648], ["Br", "18h", 0.1636, 0.8364, 0.9546], ["Br", "18h", 0.1666, 0.8334, 0.5398]], "relaxed_in": "r²SCAN+rVV10", "starting_structure": "a measured one from the Crystallography Open Database"}, "values": {"mean_charges_e": {"Nb": 1.43, "Br": -0.54}, "charges_of_unlike_sites_e": {"Br1": -0.59, "Br2": -0.47, "Br3": -0.58, "Br4": -0.5}, "mean_basin_volumes_Å3": {"Nb": 14.3, "Br": 30.1}}, "ground_state": {"method": "r²SCAN+rVV10", "program": "our DFT code", "energy_above_hull_meV_per_atom": 0, "magnetic_order": "antiferromagnetic"}, "notes_on_the_results": {"notes": ["The remaining notes are on the crystal's structure and ground state.", "Where a spin is spread over several atoms, as here, the gap in r²SCAN+rVV10 was typically about half of HSE06's in our tests."]}, "run_times": {"this_property": ["Our DFT code, r²SCAN+rVV10 single point with Bader charges (22 atoms, 81 k-points, spin-polarised): 69 s on 16 vCPUs (AMD EPYC)."]}}